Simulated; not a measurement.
{"formula": "Mg2TiO4", "space_group": "Fd-3m", "property": "point defect", "of": {"defect": "O vacancy"}, "method": {"name": "HSE06 supercell at one k-point, with the atoms held where r²SCAN left them after a search in PBEsol, and corrected for its size", "program": "VASP 6.6.1, with our DFT code for the band gap and the permittivities, and pydefect 0.10.1 for the correction", "known_error": "Seven anion vacancies' levels were 0.5 eV from measured ones on average."}, "notes": ["Charges from +2 to −2 were calculated, in a supercell of 84 atoms whose images lie 10.3 Å apart. There, at one mean-value k-point, away from Γ, VASP relaxed ten defect structures with PBEsol, and then, with r²SCAN, the best at each charge that the defect held. A relaxation stops, often at its first step in the second functional, once it is predicted to gain under 4 meV more in the first or 8 meV in the second, and that gain is counted. One that runs out of steps may have up to 50 meV left. The size correction (after Kumagai and Oba) uses a static permittivity of 9.6.", "The remaining notes are on the crystal's structure and ground state.", "In a wide-gap oxide of Ti, V, Nb, Ta, Mo or W, the gap in r²SCAN is typically 0 to 15% below the measured edge of absorption, by our tests."], "caution": "Some of these results are doubtful; see the notes after them.", "values": {"host_band_gap_eV": 6.3, "stable_charges": [2, 1, 0, -1], "transition_levels": [{"charges": "+2/+1", "above_valence_band_eV": 2.39, "below_conduction_band_eV": 3.91}, {"charges": "+1/0", "above_valence_band_eV": 4.26, "below_conduction_band_eV": 2.04}, {"charges": "0/-1", "above_valence_band_eV": 6.05, "below_conduction_band_eV": 0.25}]}, "structure": {"origin_choice": 2, "cell": {"a": 8.378}, "sites": [["Mg", "16c", 0, 0, 0], ["Ti", "8b", 0.375, 0.375, 0.375], ["O", "32e", 0.2482, 0.2482, 0.2482]], "relaxed_in": "r²SCAN", "starting_structure": "a calculated one from the Open Quantum Materials Database"}, "ground_state": {"method": "r²SCAN", "program": "our DFT code", "energy_above_hull_meV_per_atom": 0, "magnetic_order": "none"}, "notes_on_the_results": {"notes": ["VASP then ran HSE06 on four of the defect's structures and on the perfect cell, with the atoms held. Those are the states that were stable in r²SCAN or might become so, and the hybrid hasn't tested any other charge. The valence-band top is the perfect cell's highest level, moved by r²SCAN's step from its k-point to the true top, and the gap of 6.3 eV is HSE06's by our DFT code.", "As the Fermi level rises through the gap, the defect's charge goes from +2 to +1, then 0, then −1. (+2/+1) lies 2.39 eV above the valence-band top and 3.91 eV below the conduction-band bottom. (+1/0) lies 4.26 eV above the valence-band top and 2.04 eV below the conduction-band bottom. (0/−1) lies 6.05 eV above the valence-band top and 0.25 eV below the conduction-band bottom.", "Counting from the valence-band top, the study from r²SCAN's energies, in the same gap, has (+2/+1) at 2.43 eV; (+1/0) at 4.22 eV.", "At a charge of +2, its nearest Ti (at first 1.84 Å away) moves about 0.25 Å outwards, and its 3 nearest Mg (at first 2.08 Å away) move about 0.25 Å outwards. At a charge of +1, with one unpaired electron and 78% of the atoms' spin on one Ti, its nearest Ti (at first 1.84 Å away) moves about 0.2 Å outwards, and its 3 nearest Mg (at first 2.08 Å away) move about 0.15 Å outwards. At a charge of 0, its nearest Ti (at first 1.84 Å away) moves about 0.15 Å outwards, and its 3 nearest Mg (at first 2.08 Å away) move by under 0.05 Å on average. At a charge of −1, with one unpaired electron and 89% of the atoms' spin on one Ti, its nearest Ti (at first 1.84 Å away) moves about 0.1 Å outwards, and its 3 nearest Mg (at first 2.08 Å away) move by under 0.05 Å on average.", "At a charge of −1, HSE06 leaves a force of 2.1 eV/Å, net of any in the perfect cell, on an atom, so that state might gain up to some tenths of an eV by relaxing.", "In the study in r²SCAN, the last electron at a charge of −1 is bound hardly more deeply, if at all, than one that traps itself in the perfect crystal, which gains 1.04 eV with its self-interaction avoided. So it may belong or pass to the host, and that charge may not be stable. In such a compound of Ti, HSE06's gap may be too wide as well as too narrow, and the levels' depths err with it."]}, "run_times": {"this_property": ["Our DFT code, r²SCAN single point (14 atoms, 4×4×4 k-mesh): 5 s on 4 vCPUs (AMD EPYC).", "Our DFT code, HSE06 single point with band energies (14 atoms, 4×4×4 k-mesh, bands at 1 k-point): 31 s on 16 vCPUs (AMD EPYC).", "Our DFT code, r²SCAN single point with band energies (14 atoms, 5×5×5 k-mesh, bands at 4 k-points): 9 s on 4 vCPUs (AMD EPYC).", "Our DFT code, r²SCAN DFPT Γ-point phonons, permittivity and Born charges with their ground state (14 atoms, 4×4×4 k-mesh, further k-points of its own for the field's response): 22 s on 16 vCPUs (AMD EPYC).", "pydefect, finite-size charge corrections, 14 runs: 2 to 4 s each on 4 vCPUs, summing to 34 s.", "Its runs, timed or not, include those on the perfect crystal, and the semilocal search for the defect's structures."]}}